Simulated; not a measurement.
{"formula": "NaBaNpBr6", "space_group": "P-31c", "property": "band gap", "method": {"name": "HSE06, without phonons or spin–orbit coupling", "program": "dft", "known_error": "We have no test on such magnets, and in our tests on four magnetic dioxides of actinides HSE06 missed the measured gap by 0.3 eV on average."}, "notes": ["The least direct gap is taken within one spin.", "Spin–orbit coupling, which is left out, splits a partly filled f shell, and may change this gap markedly.", "The remaining notes are on the crystal's structure and ground state.", "A partly filled 5f shell has several states in r²SCAN, and a calculation can end in one that is up to 0.1 eV per atom above the lowest, with another gap and another ranking of the magnetic orders.", "The ground state's moments on neptunium are the spins alone, without the orbital moments that spin–orbit coupling brings. The real moments on neptunium, and their order, may be quite different, or they may vanish.", "r²SCAN puts the filled 5f levels of neptunium too high and the empty ones too low, so the real gap may be much wider than r²SCAN's, as it was by 1.5 to 2 eV in our tests of three dioxides.", "r²SCAN+rVV10 can choose the wrong magnetic order, or give one to a crystal that really has none."], "caution": "The crystal's structure or ground state is in some doubt; see the notes after the results.", "values": {"band_gap_eV": 3.76, "gap_type": "indirect", "valence_top_at": "Γ", "conduction_bottom_at": "M", "least_direct_gap_eV": 3.8, "least_direct_gap_at": "Γ", "band_gap_with_spin_orbit_eV": null}, "structure": {"cell": {"a": 7.46, "c": 13.649}, "sites": [["Na", "2c", "1/3", "2/3", 0.25], ["Ba", "2b", 0, 0, 0], ["Np", "2d", "2/3", "1/3", 0.25], ["Br", "12i", 0.0023, 0.3606, 0.6293]], "relaxed_in": "r²SCAN+rVV10", "starting_structure": "a calculated one from the Alexandria database"}, "ground_state": {"method": "r²SCAN+rVV10", "program": "dft", "energy_above_hull_meV_per_atom": 78, "band_gap_eV": 1.91, "band_gap_with_spin_orbit_eV": 1.76, "magnetic_order": "ferromagnetic", "kind_of_order_is_decided_in_this_method": false}, "notes_on_the_results": {"notes": ["Both edges belong to the majority spin.", "HSE06 with spin–orbit coupling isn't set up here for magnets. The change that the coupling makes in r²SCAN+rVV10 would leave a gap of 3.62 eV, but what it does to this partly filled shell there needn't hold in HSE06.", "The remaining notes are on the crystal's structure and ground state.", "The magnetic order is undecided, since the lowest states are too close to rank with confidence. The spins lie 7.4 Å or more apart and hardly couple, so they would be paramagnetic at all but the lowest temperatures.", "A distortion to a lower symmetry strains the crystal by up to 0.8% and shifts atoms by up to 0.03 Å, which is averaged out in the structure that is given."]}, "run_times": {"this_property": ["HSE06 single point with band energies, 2 runs (18 atoms, 12 k-points, bands at 5 k-points, spin-polarised): 8.7 min each on 32 vCPUs (Intel Xeon).", "PBEsol+U single point, 3 runs (18 atoms, 4 k-points, spin-polarised): 15 to 89 s each on 4 vCPUs (Intel Xeon), summing to 2.1 min.", "PBEsol+U search for the lowest filling of the orbitals (18 atoms, 4 k-points, spin-polarised, light settings): 3.2 min on 4 vCPUs (Intel Xeon).", "Together these used 9.6 vCPU-hours."]}}